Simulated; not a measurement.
{"formula": "PaP2O6F2", "space_group": "P-3m1", "property": "magnetic ground state among collinear orders", "method": {"name": "r²SCAN+rVV10", "program": "dft", "known_error": "On compounds of Ce, Yb and the actinides in our tests, it told rightly whether a magnet has a net moment or is an antiferromagnet in 29 of 41, and gave moments to 30 of 43 that have no magnetic order. Its competing phases and elements may have used any of our builds. Put on one zero, their energies agreed within 0.13 meV per atom in nine of ten, but about one magnetic run in fifty ended in another state."}, "notes": ["The moments are spins alone, and a site's is that within a sphere whose radius is about 0.4 of its atom's shortest bond.", "The values with spin–orbit coupling rest on a further run, with no atom moved and the spins started along c. All the others leave it out.", "Few compounds of Pa have been made, so a missing competing phase is likelier than usual.", "A partly filled 5f shell has several states in r²SCAN, and a calculation can end in one that is up to 0.1 eV per atom above the lowest, with another gap and another ranking of the magnetic orders.", "The moments on protactinium are the spins alone, without the orbital moment, which opposes the spin and is usually as large or larger. The real moments on protactinium, and their order, may be quite different, or they may vanish.", "r²SCAN puts the filled 5f levels of protactinium too high and the empty ones too low, so the real gap may be much wider than r²SCAN's, as it was by 1.5 to 2 eV in our tests of three dioxides.", "With spin–orbit coupling a gap in r²SCAN+rVV10 is usually too narrow, so it needn't be nearer the real one than the gap without."], "caution": "Some of these results are doubtful; see the notes after them.", "values": {"magnetic_order": "ferromagnetic", "kind_of_order_is_decided_in_this_method": false, "net_moment_μB_per_formula_unit": 1.0, "magnetisation_T": 0.077, "site_moments_μB": {"Pa": 0.81}, "with_spin_orbit": {"sizes_of_spin_moments_μB": {"Pa": 0.75}, "net_spin_moment_μB_per_formula_unit": 0.93}, "without_it_on_the_same_k_points": {"sizes_of_spin_moments_μB": {"Pa": 0.81}, "net_spin_moment_μB_per_formula_unit": 1.0}, "list_of_orders": [{"order": "spins opposed in all of the Pa–Pa pairs at 5.17 Å and 2/3 at 5.82 Å", "energy_meV_per_magnetic_atom": -0.2}, {"order": "spins opposed in all of the Pa–Pa pairs at 5.17 Å and none at 5.82 Å", "energy_meV_per_magnetic_atom": -0.1}, {"order": "spins opposed in none of the Pa–Pa pairs at 5.17 Å and 2/3 at 5.82 Å", "energy_meV_per_magnetic_atom": -0.1}, {"order": "parallel spins", "energy_meV_per_magnetic_atom": 0}]}, "structure": {"cell": {"a": 5.823, "c": 5.169}, "sites": [["Pa", "1a", 0, 0, 0], ["P", "2d", "1/3", "2/3", 0.3136], ["O", "6i", 0.1886, 0.8114, 0.2369], ["F", "2d", "1/3", "2/3", 0.6146]], "relaxed_in": "r²SCAN+rVV10", "starting_structure": "a calculated one, made by putting other elements into a structure from the Materials Project or the Crystallography Open Database and relaxing it with the learned potential PET-OMat"}, "ground_state": {"method": "r²SCAN+rVV10", "program": "dft", "energy_above_hull_meV_per_atom": 12}, "notes_on_the_results": {"notes": ["By their coarse meshes of k-points, the list's energies can be several meV off.", "The lowest orders that were compared lie within 1 meV per magnetic atom of each other, so in this method the crystal would order only below about 10 K, if at all, unless other pairs of spins couple more strongly.", "The crystal's relaxation moved far from the starting structure.", "The magnetic order is undecided, since the lowest states are too close to rank with confidence. One of them has opposed spins and no net moment, and the values are for another.", "No state is clearly lower than this one, of those found from nine collinear starts. The list's distances and energies, per Pa, are from rougher runs with fewer k-points, on the structure relaxed from parallel spins. With the full k-points, and relaxed only where that promised a gain, the best other state lies 0.2 meV per Pa lower. That is so slight that parallel spins are shown by convention. The gap depends on the order: in r²SCAN+rVV10 and on the same k-points, another state, with opposed spins and no net moment, has a gap that is 0.09 eV wider. The list leaves out the state without moments, which lies at +598."]}}